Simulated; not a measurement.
{"formula": "ZnIn2SnP4", "space_group": "I-42m", "property": "point defect", "of": {"defect": "Sn on In's site"}, "method": {"name": "HSE06 supercell at one k-point, with the atoms held where r²SCAN left them after a search in PBEsol, and corrected for its size", "program": "VASP 6.6.1, with our DFT code for the band gap and the permittivities, and pydefect 0.10.1 for the correction", "known_error": "This sort of defect wasn't checked systematically, but donors' levels deeper than 0.1 eV were 0.3 eV from measured ones on average, and anion vacancies' 0.5 eV."}, "notes": ["Charges from +1 to −1 were calculated, in a supercell of 48 atoms whose images lie 10.8 Å apart. There, at one mean-value k-point, away from Γ, VASP relaxed nine defect structures with PBEsol, and then, with r²SCAN, the best at each charge that the defect held. A relaxation stops, often at its first step in the second functional, once it is predicted to gain under 4 meV more in the first or 8 meV in the second, and that gain is counted. One that runs out of steps may have up to 50 meV left. The size correction (after Kumagai and Oba) uses a static permittivity of 12.8.", "Only the nearest neighbours are listed, so longer bonds may be left out.", "A shallow level's depth isn't the hybrid's own, since the model takes its mass and permittivity from the study in r²SCAN."], "structure": {"cell": {"a": 5.775, "c": 11.587}, "sites": [["Zn", "2a", 0, 0, 0], ["In", "4d", 0, 0.5, 0.25], ["Sn", "2b", 0, 0, 0.5], ["P", "8i", 0.2401, 0.2401, 0.1189]], "relaxed_in": "r²SCAN", "starting_structure": "a calculated one, made by putting other elements into a structure from the Materials Project or the Crystallography Open Database and relaxing it with the learned potential PET-OMat"}, "values": {"host_band_gap_eV": 1.46, "stable_charges": [1, 0], "transition_levels": [{"charges": "+1/0", "above_valence_band_eV": 1.46, "below_conduction_band_eV": 0.0, "kind": "shallow donor"}]}, "ground_state": {"method": "r²SCAN", "program": "our DFT code", "energy_above_hull_meV_per_atom": 8, "magnetic_order": "none"}, "notes_on_the_results": {"notes": ["VASP then ran HSE06 on two of the defect's structures and on the perfect cell, with the atoms held. Those are the states that were stable in r²SCAN or might become so, and the hybrid hasn't tested any other charge. The valence-band top is the perfect cell's highest level, moved by r²SCAN's step from its k-point to the true top, and the gap of 1.5 eV is HSE06's by our DFT code. These values leave out spin–orbit coupling, which narrows the ground state's gap by 0.03 eV.", "As the Fermi level rises through the gap, the defect's charge goes from +1 to 0. (+1/0) is shallow: no deeper state of its electron was found, and a hydrogen-like model with a calculated band mass of 0.11 free-electron masses binds it by under 0.01 eV. No negative state was found to be stable in the gap.", "Counting from the valence-band top, the study from r²SCAN's energies, in the same gap, has (+1/0) shallow, under 0.01 eV from the conduction-band bottom by a hydrogen-like model.", "At a charge of +1, it has 4 P at 2.53 Å, where In had 4 P at 2.55 Å.", "The remaining notes are on the crystal's structure and ground state.", "At its size, the gap in r²SCAN is typically 20 to 40% too narrow, by our tests, and can be under half the real one."]}, "run_times": {"this_property": ["Our DFT code, r²SCAN single point (8 atoms, 75 k-points): 7 s on 4 vCPUs (AMD EPYC).", "Our DFT code, HSE06 single point with band energies (8 atoms, 75 k-points, bands at 3 k-points): 55 s on 16 vCPUs (AMD EPYC).", "Our DFT code, r²SCAN single point with band energies (8 atoms, 5×5×5 k-mesh, bands at 4 k-points): 8 s on 4 vCPUs (AMD EPYC).", "Our DFT code, r²SCAN DFPT Γ-point phonons, permittivity and Born charges with their ground state (8 atoms, 147 k-points, 8×8×8 k-mesh for the density and further k-points of its own for the field's response): 92 s on 16 vCPUs (AMD EPYC).", "pydefect, finite-size charge corrections, 11 runs: 2 to 3 s each on 4 vCPUs (AMD EPYC), summing to 26 s.", "Its runs, timed or not, include those on the perfect crystal, and the semilocal search for the defect's structures."]}}